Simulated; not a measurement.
{"formula": "HfMn2Pd8", "space_group": "C2/m", "property": "plasma frequency and Fermi velocity", "method": {"name": "r²SCAN", "program": "The DFT code and BoltzTraP2 26.3.1", "known_error": "In our tests on 28 metals, its plasma frequencies missed the measured ones by 13% in the median and were mostly too high, most of all in the magnets Fe and FeSn, at 1.7 and 2.6 times the measured."}, "notes": ["BoltzTraP2 interpolated the bands from 3726 irreducible k-points. The sums over the Fermi surface are at 300 K, without spin–orbit coupling. The plasma frequency is Drude's, unscreened. All electrons are taken to have one mean free path λ, which isn't calculated. Correlations that make electrons heavier are left out.", "These are the figures of the magnetic order that is given, and can change much with that order.", "The remaining notes are on the crystal's structure and ground state.", "r²SCAN can give a metal moments that are too large, or that the real one lacks, and can choose the wrong order."], "structure": {"cell": {"a": 14.096, "b": 3.994, "c": 6.226, "beta": 106.29}, "sites": [["Hf", "2a", 0, 0, 0], ["Mn", "4i", 0.2752, 0, 0.354], ["Pd", "4i", 0.0962, 0, 0.4577], ["Pd", "4i", 0.1817, 0, 0.9173], ["Pd", "4i", 0.3602, 0, 0.8109], ["Pd", "4i", 0.4557, 0, 0.2736]], "relaxed_in": "r²SCAN", "starting_structure": "a calculated one from the Alexandria database"}, "values": {"plasma_frequency_eV": 2.84, "rms_fermi_velocity_1e5_m_per_s": 3.27, "resistivity_times_mean_free_path_1e-16_ohm_m2": 23.8, "lowest_plasma_frequency_eV": 2.45, "highest_plasma_frequency_eV": 3.32, "resistivity_times_mean_free_path_along_best_axis_1e-16_ohm_m2": 21.2, "resistivity_times_mean_free_path_along_worst_axis_1e-16_ohm_m2": 26.9}, "ground_state": {"method": "r²SCAN", "program": "dft", "energy_above_hull_meV_per_atom": 47, "magnetic_order": "antiferromagnetic"}, "notes_on_the_results": {"notes": ["The plasma frequency is 3.32 eV at 18° from the normal to the bc plane, 2.67 at 18° from c and 2.45 along b, with a root mean square of 2.84. On their own k-mesh, these sums have 0.44 states per eV and atom at the Fermi level.", "The resistivity times λ is 21.2 × 10⁻¹⁶ Ω m² at 25° from [101], 24.0 at 19° from [10−1] and 26.9 along b, with a harmonic mean of 23.8."]}, "run_times": {"this_property": ["r²SCAN single point with band energies, 36 runs (22 atoms, 280 k-points, spin-polarised): from 58 s (bands at 72 k-points) to 4.2 min (bands at 160 k-points) on 16 vCPUs, summing to 74 min.", "BoltzTraP2, band interpolation and Boltzmann transport, 4 runs (22 atoms): from 4 s (24 bands, 72 irreducible k-points) to 16 s (26 bands, 1,332 irreducible k-points) on 4 vCPUs (AMD EPYC), summing to 31 s.", "BoltzTraP2, band interpolation and Boltzmann transport (22 atoms, 26 bands, 3,726 irreducible k-points): 39 s on 32 vCPUs (Intel Xeon).", "Together these used 20 vCPU-hours."]}}